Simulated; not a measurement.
{"series": "Si_Se in monolayer WSe₂", "what_changes": "the biaxial strain", "about": "These values are gathered from the members' own records, and the series may have further members that aren't given here. A pair of members is compared in the methods that have both. The methods disagree on it if two put it in opposite orders, each by more than any stated margin, and it's otherwise too close to tell if one is within that margin. Signs are counted likewise. A percentage is null where the mean size is within the margin. Agreement between methods doesn't show that they're right.", "quantities": [{"quantity": "the neutral defect's formation energy, with every element from its own phase, in eV", "methods_and_checks": ["Plane-wave DFT, of single defects or pairs in free-standing monolayers, in cells of 72 to 252 sites at Γ, with no spin–orbit coupling. Each charge's lowest shape and spin was searched for, and charged cells are corrected to a lone defect. HSE06, r²SCAN+rVV10 and rev-vdW-DF2 are relaxed on their own lattices. The screened hybrid, whose exact exchange follows the sheet's screening, is a single point on HSE06's structure. X_Y is X on a site of Y, v a vacancy, ad an adatom and i an interstitial. The levels missed their lab check, by about 15% of the gap against 12 that were measured on substrates, and ordered those no better than chance. HSE06's type of doping was right in 24 of 26 cases. No formation energy was checked against a measurement."], "members": [{"member": "-2%", "HSE06": 3.46, "r²SCAN+rVV10": 3.43, "rev-vdW-DF2": 3.15}, {"member": "0%", "HSE06": 3.17, "r²SCAN+rVV10": 3.16, "rev-vdW-DF2": 2.91}, {"member": "+2%", "HSE06": 2.87, "r²SCAN+rVV10": 2.85, "rev-vdW-DF2": 2.64}, {"member": "+4%", "HSE06": 2.56, "r²SCAN+rVV10": 2.55, "rev-vdW-DF2": 2.37}], "agreement": {"margin": 0.1, "all methods": {"on_each_member's_sign": {"agree": 4, "disagree": 0}, "on_each_pair's_order": {"agree": 6, "disagree": 0}}, "r²SCAN+rVV10 against HSE06": {"on_each_member's_sign": {"agree": 4, "disagree": 0}, "on_each_pair's_order": {"agree": 6, "disagree": 0}, "mean_difference": -0.0175, "mean_absolute_difference_as_percent_of_the_mean_size": 0.6, "mean_absolute_difference_in_changes_between_members_as_percent_of_their_mean_size": 2.3}, "rev-vdW-DF2 against HSE06": {"on_each_member's_sign": {"agree": 4, "disagree": 0}, "on_each_pair's_order": {"agree": 6, "disagree": 0}, "mean_difference": -0.247, "mean_absolute_difference_as_percent_of_the_mean_size": 8.2, "mean_absolute_difference_in_changes_between_members_as_percent_of_their_mean_size": 13.0}}}, {"quantity": "the (0/-1) level, in eV above the middle of each method's own gap", "methods_and_checks": ["Plane-wave DFT, of single defects or pairs in free-standing monolayers, in cells of 72 to 252 sites at Γ, with no spin–orbit coupling. Each charge's lowest shape and spin was searched for, and charged cells are corrected to a lone defect. HSE06, r²SCAN+rVV10 and rev-vdW-DF2 are relaxed on their own lattices. The screened hybrid, whose exact exchange follows the sheet's screening, is a single point on HSE06's structure. X_Y is X on a site of Y, v a vacancy, ad an adatom and i an interstitial. The levels missed their lab check, by about 15% of the gap against 12 that were measured on substrates, and ordered those no better than chance. HSE06's type of doping was right in 24 of 26 cases. No formation energy was checked against a measurement."], "members": [{"member": "-2%", "note": "HSE06's gap is 2.15 eV.", "HSE06": -0.26, "screened hybrid": -0.3, "r²SCAN+rVV10": -0.26, "rev-vdW-DF2": -0.09}, {"member": "0%", "note": "HSE06's gap is 2.08 eV.", "HSE06": 0.0, "screened hybrid": -0.04, "r²SCAN+rVV10": 0.0, "rev-vdW-DF2": 0.08}, {"member": "+2%", "note": "HSE06's gap is 1.79 eV.", "HSE06": 0.38, "screened hybrid": 0.34, "r²SCAN+rVV10": 0.37, "rev-vdW-DF2": 0.41}, {"member": "+4%", "note": "HSE06's gap is 1.49 eV.", "HSE06": 0.69, "screened hybrid": 0.64, "r²SCAN+rVV10": 0.63, "rev-vdW-DF2": 0.67}], "agreement": {"margin": 0.1, "all methods": {"on_each_member's_sign": {"agree": 2, "disagree": 0, "too_close_to_tell": 2}, "on_each_pair's_order": {"agree": 6, "disagree": 0}}, "screened hybrid against HSE06": {"on_each_member's_sign": {"agree": 3, "disagree": 0, "too_close_to_tell": 1}, "on_each_pair's_order": {"agree": 6, "disagree": 0}, "mean_difference": -0.0425, "mean_absolute_difference_as_percent_of_the_mean_size": 12.8, "mean_absolute_difference_in_changes_between_members_as_percent_of_their_mean_size": 0.9}, "r²SCAN+rVV10 against HSE06": {"on_each_member's_sign": {"agree": 3, "disagree": 0, "too_close_to_tell": 1}, "on_each_pair's_order": {"agree": 6, "disagree": 0}, "mean_difference": -0.0175, "mean_absolute_difference_as_percent_of_the_mean_size": 5.3, "mean_absolute_difference_in_changes_between_members_as_percent_of_their_mean_size": 5.9}, "rev-vdW-DF2 against HSE06": {"on_each_member's_sign": {"agree": 2, "disagree": 0, "too_close_to_tell": 2}, "on_each_pair's_order": {"agree": 6, "disagree": 0}, "mean_difference": 0.065, "mean_absolute_difference_as_percent_of_the_mean_size": 22.6, "mean_absolute_difference_in_changes_between_members_as_percent_of_their_mean_size": 19.2}}}]}